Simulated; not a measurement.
{"formula": "CaCu2In5", "space_group": "Immm", "property": "Bader charges", "method": {"name": "r²SCAN, with Bader's analysis of the density", "program": "our DFT code", "known_error": "In our tests on over 100 crystals, our DFT code's and VASP's mean charges of an element differed by 0.01 e in the median, and by about 0.3 e at most, in perchlorates, where our DFT code's match a calculation with all the electrons."}, "notes": ["A Bader charge is not an oxidation state: in a salt it's usually smaller, and in an alloy it also counts how the atoms share the space.", "Our own script averages the atoms' charges, and gives any maximum of the density on a bond between two like atoms of a non-metal or metalloid to those atoms.", "Electrons between the atoms, as in an electride, count as an atom's unless the density has a maximum there."], "values": {"mean_charges_e": {"Ca": 1.43, "Cu": -0.52, "In": -0.08}, "mean_basin_volumes_Å3": {"Ca": 16.7, "Cu": 18.8, "In": 24.8}}, "structure": {"cell": {"a": 4.312, "b": 7.805, "c": 10.598}, "sites": [["Ca", "2a", 0, 0, 0], ["Cu", "4j", 0.5, 0, 0.252], ["In", "2d", 0.5, 0, 0.5], ["In", "8l", 0, 0.1975, 0.3486]], "relaxed_in": "r²SCAN", "starting_structure": "a calculated one from the Open Quantum Materials Database"}, "ground_state": {"method": "r²SCAN", "program": "our DFT code", "energy_above_hull_meV_per_atom": 63, "magnetic_order": "none"}, "run_times": {"this_property": ["Our DFT code, r²SCAN single point with Bader charges (8 atoms, 540 k-points): 32 s on 4 vCPUs (AMD EPYC)."]}}